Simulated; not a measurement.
{"formula": "C26H20Mn2N4O12P2", "space_group": "P-1", "property": "magnetic ordering temperature, exchange couplings and magnons", "method": {"name": "r²SCAN+rVV10 fit to collinear orders' energies, with a classical Monte Carlo", "program": "The DFT code and UppASD 6.0.2", "known_error": "On insulators in our tests, it came within a quarter of the measured ordering temperature for 8 of 17, and was mostly too high."}, "notes": ["The couplings are from the energies of collinear orders, with the relaxed crystal held. 11 runs were made, in cells of up to 132 atoms. The k-meshes have 12 to 18 points.", "The Curie–Weiss temperature is much rougher than an ordering temperature, and can have the wrong sign where couplings compete.", "A coupling's neighbours are the number of such pairs that an atom of its first site has, on average.", "With the same couplings, quantum spins S would have mean-field and Curie–Weiss temperatures (S + 1)/S times as large as these classical ones.", "For Cr, Mn, Fe and Ni, r²SCAN's couplings are about 1.2 to 2.2 times too strong (judging by Alaei et al., arXiv:2504.15764). Classical spins order too low, which partly hides that in the temperature.", "The remaining notes are on the crystal's structure and ground state.", "Without a U, the gap in r²SCAN+rVV10 of a compound with moments on an open d shell can be several times too narrow.", "r²SCAN+rVV10 can choose the wrong magnetic order, or give one to a crystal that really has none."], "caution": "Some of these results are doubtful; see the notes after them.", "values": {"neel_temperature_K": null, "mean_field_temperature_K": 16, "curie_weiss_temperature_K": -16, "model_keeps_the_order": true, "magnon_bandwidth_meV": 1.1, "fastest_magnon_speed_km_per_s": 0.63, "mean_spins_with_what_they_induce_μB": {"Mn": 5.0}, "chief_couplings": [{"pair": "Mn–Mn", "distance_Å": 3.33, "neighbours": 1, "spins": "opposed", "J_meV": -0.52}, {"pair": "Mn–Mn", "distance_Å": 5.73, "neighbours": 1, "spins": "opposed", "J_meV": -3.65}]}, "structure": {"cell": {"a": 7.606, "b": 9.397, "c": 10.616, "alpha": 113.85, "beta": 91.49, "gamma": 102.43}, "sites": [["N", "2i", 0.1005, 0.2005, 0.3079], ["N", "2i", 0.3286, 0.3821, 0.2077], ["H", "2i", 0.0198, 0.3663, 0.6948], ["H", "2i", 0.0787, 1.0096, 0.7188], ["H", "2i", 0.1363, 0.9106, 0.47], ["H", "2i", 0.1464, 0.5303, 0.9395], ["H", "2i", 0.2253, 0.6314, 0.7335], ["H", "2i", 0.2904, 0.8918, 0.2084], ["H", "2i", 0.3843, 0.3028, 0.811], ["H", "2i", 0.4245, 0.7991, 0.6397], ["H", "2i", 0.4355, 0.1725, 0.5622], ["H", "2i", 0.4602, 0.4082, 0.05], ["Mn", "2i", 0.1923, 0.1236, 0.0964], ["C", "2i", 0.0119, 0.889, 0.644], ["C", "2i", 0.041, 0.3212, 0.5864], ["C", "2i", 0.0445, 0.833, 0.5051], ["C", "2i", 0.1567, 0.4207, 0.5377], ["C", "2i", 0.1826, 0.3539, 0.3961], ["C", "2i", 0.2469, 0.5835, 0.625], ["C", "2i", 0.3008, 0.4507, 0.3421], ["C", "2i", 0.3561, 0.6756, 0.5729], ["C", "2i", 0.3853, 0.6121, 0.4306], ["C", "2i", 0.4393, 0.4699, 0.1572], ["C", "2i", 0.4741, 0.3681, 0.7641], ["C", "2i", 0.4847, 0.0162, 0.9349], ["C", "2i", 0.4981, 0.7027, 0.3726], ["P", "2i", 0.0529, 0.7416, 0.0668], ["O", "2i", 0.0266, 0.881, 0.0346], ["O", "2i", 0.1185, 0.3608, 0.9191], ["O", "2i", 0.1601, 0.6462, 0.9508], ["O", "2i", 0.1809, 0.8145, 0.2103], ["O", "2i", 0.3614, 0.0826, 0.9291], ["O", "2i", 0.4106, 0.0287, 0.1559]], "relaxed_in": "r²SCAN+rVV10", "starting_structure": "a measured one from the Crystallography Open Database"}, "ground_state": {"method": "r²SCAN+rVV10", "program": "dft", "energy_above_hull_meV_per_atom": 177, "magnetic_order": "antiferromagnetic"}, "notes_on_the_results": {"notes": ["They are fitted to E = −Σ J e·e over pairs of unit vectors, so a positive J favours parallel spins. There are 4 couplings, out to 8.9 Å, which take in those of longer bonds. Of the couplings, 2 are too small to tell from none, and taken as none. The fit misses the energies by 0.01 meV per spin, where those energies span 4.2 meV per spin.", "All of one atom's couplings add up to: Mn +4.16 meV. In such a sum each counts as positive where it favours this order. In the model, parallel spins lie 4.2 meV per spin above this order, with the structure held.", "In the model this order is stable against every small turn, so no spiral, canting or other order lies lower.", "In a classical Monte Carlo (UppASD) it orders at 0.38 K, against 16 K in mean field. Its couplings of over a twentieth of the strongest join the spins only into chains. The Monte Carlo's figure then rests on what little holds the order together, and on the shape of the sample that was simulated, so it isn't given as a value. Whether and where the real crystal orders would also depend on quantum fluctuations and on the anisotropy, which is left out.", "The magnons are from linear spin-wave theory without anisotropy. The long waves' speed in the slowest direction couldn't be settled."]}, "run_times": {"this_property": ["r²SCAN+rVV10 single point, 11 runs (spin-polarised): from 19 s to 45 s (both of those: 132 atoms, 12 k-points) on 16 vCPUs (AMD EPYC), summing to 6.6 min.", "UppASD, classical Heisenberg Monte Carlo temperature scan with the model's ground state and spin waves (2 spins and 2 couplings per cell, supercells of some thousands of spins): 30 s on 16 vCPUs (AMD EPYC).", "Together these used 1.9 vCPU-hours."]}}